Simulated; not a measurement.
{"formula": "NaSr3NbO6", "space_group": "R-3c", "property": "large polarons", "method": {"name": "r²SCAN, by Fröhlich's model and Feynman's solution of it, from the band masses, the Born charges and the vibrations at Γ", "program": "dft", "known_error": "In our tests on six simple semiconductors and halides, the electrons' coupling lay within 20% of the value that follows from measurements in five (listed by Devreese, arXiv:cond-mat/0004497) and was half of it in CuCl (whose measured phonon we took from memory), and holes, edges of d or f bands and compounds of Pb, Bi or Po weren't tested."}, "notes": ["Masses are in electron masses, at the polar phonons' energy from each band edge, and α is the Fröhlich coupling. The model leaves out short-range forces, which can trap a carrier whatever its α.", "Here k is in the reciprocal vectors of the cell that is given.", "The remaining notes are on the crystal's structure and ground state.", "In a wide-gap oxide of Ti, V, Nb, Ta, Mo or W, the gap in r²SCAN is typically 0 to 15% below the measured edge of absorption, by our tests."], "values": {"electron_frohlich_coupling": null, "electron_polaron_binding_meV": null, "electron_polaron_mass_m_e": null, "hole_frohlich_coupling": null, "hole_polaron_binding_meV": null, "hole_polaron_mass_m_e": null, "mean_longitudinal_polar_phonon_meV": 67}, "structure": {"cell": {"a": 9.781, "c": 11.579}, "sites": [["Na", "6a", 0, 0, 0.25], ["Sr", "18e", 0.3522, 0, 0.25], ["Nb", "6b", 0, 0, 0], ["O", "36f", 0.0256, 0.1792, 0.4004]], "relaxed_in": "r²SCAN", "starting_structure": "a calculated one from the Materials Project"}, "ground_state": {"method": "r²SCAN", "program": "dft", "energy_above_hull_meV_per_atom": 0, "magnetic_order": "none"}, "notes_on_the_results": {"notes": ["ε∞ is 3.77 and ε₀ is 18.0, and 1/ε∞ − 1/ε₀, as a mean over directions, is 0.209. The longitudinal polar modes that screen most lie between 33 and 81 meV.", "Electrons, at the zone-boundary point k = (0.5, 0.5, 0): the conductivity mass is 1.4, and α uses ⟨√m⟩² = 1.5. Summed over the polar modes, α is 3.72, and with a mean phonon of 67 meV the length √(ħ/2mω) is 6.2 Å. The polaron is bound by 261 meV, and its mass is 3.6. By direction and band, the masses run from about 0.89 to 3.0 or more, so one mass stands for them only roughly. None of these numbers for the electrons counts as a value, since in r²SCAN another valley at Γ, or a flat stretch of the band, lies within 0.05 eV of their edge, and the model leaves that out.", "Holes, at the zone-boundary point k = (0.5, 0.5, 0): the conductivity mass is 3.2, and α uses ⟨√m⟩² = 3.6. Summed over the polar modes, α is 5.73, and with a mean phonon of 67 meV the length √(ħ/2mω) is 4.0 Å. The polaron is bound by 423 meV, and its mass is 25. By direction and band, the masses run from about 2.1 to 8.4 or more, so one mass stands for them only roughly. The polaron's binding and mass are unsure, since so strongly coupled a carrier may well trap itself and hop, which a large polaron's model doesn't describe. None of these numbers for the holes counts as a value, since in r²SCAN another valley at a point near k = (0, 0, 1.28), or a flat stretch of the band, lies within 0.05 eV of their edge, and the model leaves that out."]}, "run_times": {"this_property": ["r²SCAN DFPT Γ-point phonons, permittivity and Born charges with their ground state (22 atoms, 32 k-points, further k-points of its own for the field's response): 32 s on 16 vCPUs (AMD EPYC).", "r²SCAN single point with band energies (22 atoms, 32 k-points, bands at 105 k-points): 17 s on 16 vCPUs (AMD EPYC).", "r²SCAN single point with band energies, 3 runs (22 atoms, 32 k-points): from 9 s (bands at 3 k-points) to 10 s (bands at 6 k-points) on 4 vCPUs (AMD EPYC), summing to 28 s.", "Together these used 15 vCPU-minutes."]}}